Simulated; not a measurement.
{"formula": "Fe3Al", "space_group": "I4/mmm", "property": "relaxed structure and formation energy", "method": {"name": "r²SCAN", "program": "dft", "known_error": "On magnetic metals in our tests, it missed measured formation enthalpies by 0.08 eV per atom and volumes by 2% on average. Its competing phases and elements may have used any of our builds. Put on one zero, their energies agreed within 0.13 meV per atom in nine of ten, but about one magnetic run in fifty ended in another state."}, "notes": ["The hull is built from a list of measured and predicted phases of these elements, in the same method. Most of those were relaxed by a learned potential and then loosely by DFT, which in a few left the potential's cell as it was.", "In our tests the cohesive energies of 22 transition metals missed by 0.4 eV per atom on average, and a compound carries its elements' errors in proportion.", "The states at the Fermi level are averaged over about 0.1 eV.", "A label such as Fe1 counts that element's sites, in the structure's order.", "The formation energy is relative to ferromagnetic bcc Fe and fcc Al.", "r²SCAN puts the magnetic metals Cr, Fe and Co too low in energy beside many of their compounds, so one that has been made can seem unstable, most of all where that element is among its competing phases. In our tests, the formation energies of CoSb, Co₂P, Zr₂Co, HfCo₂, FeGe, FeSi and Cr₃Si lay about 0.1 to 0.2 eV per atom above measured ones, but those of Pt's alloys with Cr or Fe (CrPt₃, FePt, FePt₃ and Fe₃Pt) lay about as far below.", "r²SCAN can give a metal moments that are too large, or that the real one lacks, and can choose the wrong order."], "structure": {"cell": {"a": 3.861, "c": 13.059}, "sites": [["Fe", "4c", 0, 0.5, 0], ["Fe", "4d", 0, 0.5, 0.25], ["Fe", "4e", 0, 0, 0.1265], ["Al", "4e", 0, 0, 0.3725]], "relaxed_in": "r²SCAN", "before_relaxation": {"source": "a calculated one from the Alexandria database", "space_group": "I4/mmm", "cell": {"a": 3.987, "c": 11.923}, "sites": [["Fe", "4c", 0, 0.5, 0], ["Fe", "4d", 0, 0.5, 0.25], ["Fe", "4e", 0, 0, 0.1252], ["Al", "4e", 0, 0, 0.3738]]}}, "values": {"formation_energy_eV_per_atom": -0.157, "energy_above_hull_meV_per_atom": 30, "cohesive_energy_eV_per_atom": 4.55, "band_gap_eV": 0.0, "states_at_fermi_level_per_eV_per_atom": 0.51, "unenhanced_sommerfeld_coefficient_mJ_per_K2_per_mol_of_atoms": 1.21, "density_g_per_cm3": 6.64, "volume_Å3_per_atom": 12.17, "magnetic_order": "ferromagnetic", "kind_of_order_is_decided_in_this_method": true, "net_moment_μB_per_formula_unit": 7.44, "dimensions_of_bonding": 3, "is_polar": false, "nearest_neighbours_Å": {"Fe–Al": 2.51, "Fe–Fe": 2.52}, "neighbours": {"Fe1": "8 Fe (4 at 2.54 and 4 at 2.73 Å) and 4 Al at 2.55 Å [cuboctahedron]", "Fe2": "4 Al at 2.51 Å and 8 Fe (4 at 2.52 and 4 at 2.73 Å) [cuboctahedron]", "Fe3": "8 Fe (4 at 2.52 and 4 at 2.54 Å) and 4 Al at 2.73 Å [cuboctahedron]", "Al": "12 Fe (4 at 2.51, 4 at 2.55 and 4 at 2.73 Å) [cuboctahedron]"}, "shortest_distances_of_other_pairs_Å": {"Al–Al": 3.33}, "lowest_mixture_of_other_formulas": [{"formula": "Fe2Al", "space_group": "P-3m1", "share_of_atoms": 0.5, "formation_energy_eV_per_atom": -0.227, "structure_is_from": "Alexandria"}, {"formula": "Fe5Al", "space_group": "C2/m", "share_of_atoms": 0.5, "formation_energy_eV_per_atom": -0.138, "structure_is_by_analogy": true}], "energy_above_that_mixture_meV_per_atom": 25}, "measured": ["Measured on Fe3Al (Fm-3m): band gap 0 eV (metallic, no gap).", "Measured on Fe3Al (Fm-3m): density 6.72 g/cm³.", "Measured on Fe3Al (DO3, Fm-3m): density 6.72 g/cm³ (listed for Cr-containing Fe3Al (about 5% Cr, minor Mo, Nb, Zr, B)).", "Measured on Fe3Al (Fm-3m): formation enthalpy -78 kJ/mol (assessed experimental data).", "Measured on Fe3Al (Fm-3m): formation enthalpy -0.202 eV/atom (assessed experimental data).", "Measured on Fe3Al (Fm-3m): saturation moment per atom 1.3 μB."], "notes_on_the_results": {"notes": ["DFT reaches this structure both by itself and after a learned potential has taken the relaxation's first steps. No distortion of lower symmetry was looked for, except any that an order of spins or orbitals brings, so the crystal may be unstable against one.", "The crystal lies 30 meV per atom above another structure of this formula, one from our own calculations in space group R-3m. That structure has a formation energy of −0.188 eV per atom and 12.2 Å³ per atom, and is listed with 8 atoms in its primitive cell. On its own mesh of k-points, that structure's gap is zero in r²SCAN.", "Another structure of this formula, one from the Materials Project in space group Fm-3m, lies 16 meV per atom above the crystal."]}, "run_times": {"relaxation_and_ground_state": ["The learned potential PET-OMat, first guess at the structure, which DFT may not use (8 atoms): 14 s on 4 vCPUs (AMD EPYC).", "r²SCAN single point, 18 runs: from 8 s (8 atoms, 100 k-points, spin-polarised) to 52 s (16 atoms, 256 k-points, spin-polarised, light settings) on 4 vCPUs (AMD EPYC), summing to 5.6 min.", "r²SCAN single point, 8 runs (spin-polarised): from 10 s (16 atoms, 256 k-points, light settings) to 35 s (32 atoms, 240 k-points) on 16 vCPUs (AMD EPYC), summing to 2.2 min.", "r²SCAN relaxation, 7 runs (spin-polarised): from 7 s (8 atoms, 400 k-points, 2 steps) to 75 s (32 atoms, 120 k-points, 7 steps) on 16 vCPUs (AMD EPYC), summing to 2.8 min.", "r²SCAN relaxation, 2 runs (8 atoms, 147 k-points, spin-polarised): 9 s (2 steps) and 18 s (8 steps) on 4 vCPUs (AMD EPYC).", "r²SCAN single point with band energies (8 atoms, 972 k-points, bands at 210 k-points, spin-polarised): 14 s on 16 vCPUs (AMD EPYC).", "Together these used 1.8 vCPU-hours."]}}